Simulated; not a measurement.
{"material": "amorphous SiO₂/largely crystalline HfO₂ with an oxide layer of 50% Lu and 50% Nb, at 3.6×10¹⁴ cations/cm²", "family": "thinner and thicker dipole layers between amorphous silica and largely crystalline hafnia", "design": {"dopant": "Lu", "codopant": "Nb", "share": 50, "cations": 4}, "added_cations_1e14_per_cm2": {"Lu": 1.81, "Nb": 1.81}, "method": "Learned potentials made this structure. NEP89 quenched the two films, and PET-MAD relaxed them, and then, with every mass set to 25 u, melted the middle of the stack at 5000 K, held it at 3200 K for 4.5 ps, cooled it to 1400 K in 9 ps and then to 100 K, and relaxed it. r²SCAN at 500 eV (PAW, Γ point, dipole correction) then relaxed it for up to 12 steps, towards 0.12 eV/Å. Atoms tagged 0 stayed where the potentials put them, and those tagged 2 moved as one body. The undoped stacks' and crystalline oxides' values were calculated beforehand in the DFT code, with the same PAW files. A threshold shift is the vacuum step of a blank, which is the same stack with a layer of HfO₂, less this stack's. The blank's layer has as many cations as this one. What HSE06 adds to the blank is taken from a blank with eight. No cell was tested for whether bonds still join the silica to the hafnia.", "check_against_measurements": "At this dose the method failed its check. With La, Al and Y, mean shifts from the blank were 0.165 V off, where predicting no shift gives 0.166, though the three came out in the measured order. From the stack with no layer, which wasn't the check's zero, they were 0.05 V off. The measured values were interpolated or scaled from other doses, and the other elements and quantities are unchecked at this one. No measured shift was compared for Lu. No measured shift was compared for Nb.", "limits": "There is no silicon channel, gate metal or fixed charge, and the layer was put at the interface by hand. The potentials have no explicit long-range electrostatics. PET-MAD's energies favour large dipoles more than r²SCAN's do, so it probably exaggerates differences between layers. The slab's free faces can set its gap. The melt's height is fixed by an assumed volume for each oxide, which the added thickness mostly repeats.", "note": "This is one small glass. Its step scatters from glass to glass by 0.6 to 1.2 V, depending on the layer, so only the mean of many is a prediction. A state's shares are as the DFT code divides it among the atoms, and another division would give other shares.", "zero_of_the_shifts": "The blank only adds HfO₂ to HfO₂, which should shift nothing, yet its vacuum step lies 0.21 ± 0.05 V from that of the stack with no layer, for an unknown cause. So the zero of these shifts is unsure by about that much, and those from the blank were mostly more negative than the measured ones. This layer's mean shift is negative from the blank and positive from the stack with no layer, so the calculation doesn't show which way it moves a threshold.", "threshold_shift_of_all_cells_V": {"mean": -0.045, "standard_error": 0.076, "cells": 127, "mean_from_the_stack_with_no_layer": 0.175}, "r2SCAN": {"vacuum_step_hafnia_less_silica_eV": -1.213, "slab_gap_eV": 3.635, "highest_filled_state_shares": {"O": 0.95, "Si": 0.0, "Hf": 0.05, "Nb": 0.0, "Lu": 0.0}, "lowest_empty_state_shares": {"O": 0.34, "Si": 0.01, "Hf": 0.06, "Nb": 0.57, "Lu": 0.02}, "threshold_shift_V": 0.52, "largest_force_left_eV_per_angstrom": 0.102, "dopants": {"Lu": {"effective_coordination_number": 4.33, "oxygen_bond_angstrom": 2.168, "share_of_its_oxygens_on_Si": 0.56, "share_of_its_oxygens_on_Hf": 0.33}, "Nb": {"effective_coordination_number": 4.48, "oxygen_bond_angstrom": 1.906, "share_of_its_oxygens_on_Si": 0.3, "share_of_its_oxygens_on_Hf": 0.6}}, "Si_O_Si_bridges": 42, "oxygens_on_one_Si": 12, "O_O_bonds": 0}, "structure_from_the_learned_potentials": {"cell_angstrom": [10.5, 10.5, 28.0], "elements": "O Si O O Si O O O O O O O Si Si O O Si Si O O Si O O O O O O Si Si O Si Si O Si Si Si O Si O O O Si Si O O O O O Si Si O O Si Si O O O O O O Si O O O O Si O O O O Si O O O O Hf O O Hf O O O O O O O Hf O O O O O O Hf O O O O Hf O O O Hf Hf O O Hf Hf O O O O O O O O Hf O Hf O Hf Hf O Hf O Hf O Hf O Hf Hf O Hf O O Hf O Hf Hf O O Hf O Hf O Nb O O O Lu Lu O O Nb O O", "tags": "111010100010011100000100100111111011000101011111000100100001010010110010122222112211112221212122112212111122211111121222122221212111212122211211111111111111", "positions_angstrom": [[3.596, 5.032, 10.507], [3.091, 6.312, 11.465], [10.288, 1.704, 11.106], [10.174, 3.996, 5.297], [4.29, 1.019, 10.492], [6.128, 1.006, 5.775], [5.865, 1.339, 10.384], [4.032, 7.667, 8.399], [0.287, 7.834, 7.613], [8.171, 8.088, 7.963], [9.029, 9.672, 16.951], [9.475, 1.37, 5.689], [5.433, 10.312, 6.67], [3.135, 3.772, 9.546], [9.961, 8.642, 9.929], [8.602, 10.204, 11.517], [9.619, 8.668, 8.363], [2.504, 10.096, 6.931], [2.319, 4.42, 5.676], [2.261, 8.677, 6.129], [0.765, 8.012, 6.069], [7.789, 3.603, 14.077], [1.303, 0.606, 6.558], [10.314, 9.224, 5.458], [9.046, 7.406, 11.973], [5.412, 8.695, 6.352], [7.575, 3.194, 5.599], [1.309, 7.501, 16.556], [5.339, 7.005, 13.68], [7.624, 5.054, 11.892], [7.589, 6.665, 11.652], [8.68, 1.239, 10.96], [9.858, 4.121, 9.94], [4.936, 7.294, 7.094], [7.227, 3.62, 12.564], [0.286, 3.336, 10.991], [6.409, 2.52, 7.902], [6.594, 1.3, 8.963], [6.242, 6.45, 7.542], [1.687, 3.398, 10.179], [8.523, 5.543, 8.521], [9.658, 8.914, 11.507], [10.264, 0.127, 6.342], [8.151, 1.247, 9.432], [0.547, 7.117, 15.238], [4.267, 6.53, 12.579], [3.768, 1.258, 11.98], [6.668, 7.3, 12.805], [9.132, 2.937, 6.006], [0.816, 5.0, 5.93], [6.099, 10.469, 8.152], [2.861, 7.691, 10.573], [6.217, 2.586, 6.276], [9.75, 4.507, 8.395], [1.766, 6.036, 12.293], [9.269, 3.171, 7.61], [0.504, 5.069, 7.528], [4.152, 6.164, 6.218], [0.719, 6.55, 5.365], [4.196, 9.912, 10.249], [3.755, 4.588, 6.449], [5.604, 3.378, 12.728], [2.544, 9.824, 8.523], [3.454, 4.271, 8.012], [0.366, 9.374, 12.437], [7.463, 6.754, 8.534], [3.741, 2.234, 9.541], [7.09, 6.974, 10.126], [3.888, 0.28, 6.529], [4.923, 3.544, 5.95], [3.385, 8.743, 9.454], [9.679, 10.195, 7.805], [4.069, 0.713, 19.065], [2.714, 2.516, 20.683], [10.488, 2.508, 20.877], [4.118, 7.757, 21.173], [2.746, 0.759, 22.634], [7.998, 0.76, 22.634], [2.964, 2.41, 18.556], [8.877, 7.778, 19.104], [10.482, 6.004, 20.882], [7.992, 4.259, 22.648], [1.593, 3.528, 17.545], [3.619, 4.268, 19.151], [0.732, 1.035, 15.514], [9.3, 2.264, 16.893], [9.365, 4.255, 21.173], [2.742, 4.256, 22.643], [0.307, 0.753, 22.692], [2.173, 2.259, 13.634], [2.705, 6.002, 20.686], [3.028, 1.381, 16.712], [7.955, 6.002, 20.687], [10.294, 4.68, 17.234], [7.965, 2.518, 20.687], [10.489, 9.503, 20.874], [4.786, 2.792, 17.5], [4.365, 9.554, 17.069], [1.456, 2.507, 22.265], [7.995, 7.755, 22.638], [1.019, 6.294, 17.769], [5.553, 7.762, 22.703], [2.994, 6.015, 18.506], [10.465, 0.433, 17.331], [9.171, 0.724, 19.034], [8.674, 5.762, 16.985], [4.118, 4.259, 21.172], [6.707, 2.51, 22.27], [5.234, 9.507, 20.881], [5.582, 5.965, 14.963], [4.702, 1.133, 14.646], [3.657, 7.81, 19.055], [2.932, 7.171, 16.554], [6.8, 4.4, 18.786], [6.906, 0.841, 15.551], [0.303, 7.756, 22.698], [5.38, 4.323, 16.302], [5.558, 0.759, 22.695], [9.37, 7.753, 21.17], [5.551, 4.259, 22.701], [7.604, 6.246, 18.541], [4.124, 0.76, 21.169], [2.743, 7.755, 22.64], [6.702, 6.008, 22.273], [5.239, 2.511, 20.88], [7.785, 2.698, 18.5], [5.231, 6.01, 20.886], [1.887, 2.703, 15.602], [2.712, 9.506, 20.684], [2.834, 9.698, 18.526], [4.941, 7.697, 16.468], [0.1, 3.87, 12.465], [1.455, 9.503, 22.265], [0.436, 4.21, 15.325], [7.964, 9.506, 20.685], [5.159, 0.919, 16.759], [0.301, 4.254, 22.699], [9.375, 0.755, 21.167], [6.705, 9.507, 22.267], [6.584, 7.916, 17.775], [1.469, 0.725, 18.69], [1.451, 6.003, 22.269], [4.989, 8.306, 14.581], [7.88, 9.555, 18.507], [6.701, 0.814, 18.176], [8.184, 2.081, 15.237], [4.819, 5.842, 17.48], [7.866, 2.395, 11.743], [9.416, 4.029, 18.956], [0.533, 0.8, 13.264], [0.289, 5.665, 13.609], [9.152, 1.243, 13.939], [1.241, 8.996, 17.276], [4.146, 2.359, 13.5], [3.821, 3.648, 15.084], [7.072, 3.315, 16.504]]}, "structure_after_r2SCAN": {"cell_angstrom": [10.5, 10.5, 28.0], "elements": "O Si O O Si O O O O O O O Si Si O O Si Si O O Si O O O O O O Si Si O Si Si O Si Si Si O Si O O O Si Si O O O O O Si Si O O Si Si O O O O O O Si O O O O Si O O O O Si O O O O Hf O O Hf O O O O O O O Hf O O O O O O Hf O O O O Hf O O O Hf Hf O O Hf Hf O O O O O O O O Hf O Hf O Hf Hf O Hf O Hf O Hf O Hf Hf O Hf O O Hf O Hf Hf O O Hf O Hf O Nb O O O Lu Lu O O Nb O O", "tags": "111010100010011100000100100111111011000101011111000100100001010010110010122222112211112221212122112212111122211111121222122221212111212122211211111111111111", "positions_angstrom": [[3.551, 5.031, 10.485], [3.028, 6.32, 11.403], [10.266, 1.714, 11.037], [10.174, 3.996, 5.297], [4.322, 1.034, 10.525], [6.128, 1.006, 5.775], [5.907, 1.305, 10.4], [4.032, 7.667, 8.399], [0.287, 7.834, 7.613], [8.171, 8.088, 7.963], [8.962, 9.981, 16.739], [9.475, 1.37, 5.689], [5.433, 10.312, 6.67], [3.142, 3.752, 9.533], [9.953, 8.63, 9.929], [8.532, 10.238, 11.424], [9.619, 8.668, 8.363], [2.504, 10.096, 6.931], [2.319, 4.42, 5.676], [2.261, 8.677, 6.129], [0.765, 8.012, 6.069], [7.596, 3.415, 14.062], [1.303, 0.606, 6.558], [10.314, 9.224, 5.458], [9.033, 7.502, 12.01], [5.412, 8.695, 6.352], [7.575, 3.194, 5.599], [1.176, 7.788, 16.271], [5.258, 7.068, 13.578], [7.816, 5.157, 12.071], [7.597, 6.727, 11.662], [8.652, 1.282, 10.9], [9.894, 4.173, 9.944], [4.936, 7.294, 7.094], [7.224, 3.678, 12.514], [0.298, 3.335, 10.964], [6.409, 2.52, 7.902], [6.594, 1.3, 8.963], [6.242, 6.45, 7.542], [1.7, 3.332, 10.16], [8.523, 5.543, 8.521], [9.635, 9.004, 11.479], [10.264, 0.127, 6.342], [8.163, 1.276, 9.367], [0.424, 7.364, 14.956], [4.162, 6.477, 12.562], [3.83, 1.339, 12.002], [6.562, 7.383, 12.68], [9.132, 2.937, 6.006], [0.816, 5.0, 5.93], [6.099, 10.469, 8.152], [2.85, 7.718, 10.554], [6.217, 2.586, 6.276], [9.75, 4.507, 8.395], [1.635, 6.062, 12.117], [9.269, 3.171, 7.61], [0.504, 5.069, 7.528], [4.152, 6.164, 6.218], [0.719, 6.55, 5.365], [4.188, 9.931, 10.261], [3.755, 4.588, 6.449], [5.588, 3.621, 12.454], [2.544, 9.824, 8.523], [3.454, 4.271, 8.012], [0.35, 9.513, 12.364], [7.463, 6.754, 8.534], [3.801, 2.243, 9.541], [7.106, 6.942, 10.128], [3.888, 0.28, 6.529], [4.923, 3.544, 5.95], [3.394, 8.761, 9.449], [9.679, 10.195, 7.805], [3.922, 1.02, 18.824], [2.539, 2.825, 20.436], [10.313, 2.817, 20.63], [3.943, 8.067, 20.926], [2.571, 1.068, 22.387], [7.823, 1.069, 22.387], [2.73, 2.694, 18.354], [8.802, 8.081, 18.845], [10.307, 6.314, 20.635], [7.817, 4.568, 22.402], [1.293, 3.67, 17.342], [3.333, 4.583, 18.933], [0.557, 1.381, 15.342], [9.059, 2.469, 16.671], [9.19, 4.564, 20.926], [2.567, 4.566, 22.396], [0.132, 1.062, 22.446], [2.18, 2.368, 13.494], [2.53, 6.311, 20.439], [2.887, 1.599, 16.494], [7.78, 6.312, 20.44], [10.173, 4.959, 16.947], [7.79, 2.828, 20.44], [10.314, 9.812, 20.627], [4.469, 3.145, 17.371], [4.295, 9.835, 16.862], [1.281, 2.816, 22.018], [7.82, 8.065, 22.391], [0.867, 6.573, 17.484], [5.378, 8.072, 22.456], [2.821, 6.344, 18.273], [10.384, 0.739, 17.15], [9.032, 1.055, 18.803], [8.599, 6.08, 16.6], [3.943, 4.568, 20.926], [6.532, 2.82, 22.023], [5.06, 9.816, 20.634], [5.61, 6.1, 14.872], [4.894, 1.61, 14.558], [3.521, 8.129, 18.816], [2.79, 7.492, 16.303], [6.635, 4.696, 18.066], [6.788, 0.468, 15.596], [0.128, 8.065, 22.451], [5.371, 4.55, 16.288], [5.383, 1.068, 22.448], [9.195, 8.063, 20.923], [5.376, 4.568, 22.455], [7.618, 6.51, 18.23], [3.949, 1.07, 20.922], [2.568, 8.065, 22.393], [6.527, 6.317, 22.026], [5.064, 2.82, 20.633], [7.666, 2.846, 18.236], [5.056, 6.32, 20.64], [1.822, 2.993, 15.372], [2.538, 9.815, 20.438], [2.73, 9.989, 18.241], [4.813, 7.981, 16.285], [0.086, 3.819, 12.454], [1.28, 9.812, 22.018], [0.374, 4.501, 15.103], [7.79, 9.815, 20.439], [5.072, 1.274, 16.672], [0.126, 4.564, 22.452], [9.2, 1.064, 20.921], [6.53, 9.817, 22.02], [6.526, 8.139, 17.549], [1.334, 0.976, 18.522], [1.276, 6.312, 22.022], [4.835, 8.412, 14.369], [7.739, 9.808, 18.243], [6.54, 1.047, 18.187], [7.946, 1.79, 15.113], [4.586, 6.135, 17.276], [7.882, 2.508, 11.626], [9.154, 4.446, 18.695], [0.449, 0.959, 13.183], [0.073, 5.833, 13.367], [8.942, 1.068, 13.781], [1.116, 9.288, 16.996], [4.143, 2.675, 13.366], [3.706, 3.949, 14.894], [6.617, 2.9, 16.34]]}, "run_times": ["melt and quench of 2 cells with the learned potential PET-MAD, 64 runs (156 atoms): 2,317 to 8,830 s each on 4 vCPUs (AMD EPYC, Intel Xeon).", "r²SCAN relaxation, 128 runs (156 atoms): 82 to 700 s each on 16 vCPUs (AMD EPYC, Intel Xeon).", "HSE06 single point, 4 runs (156 atoms): 394 to 645 s each on 16 vCPUs (AMD EPYC, Intel Xeon)."]}